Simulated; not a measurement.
{"series": "Capture at the levels of Al_Si–Mg_Si in α-quartz SiO₂", "what_changes": "the charge", "about": "These values are gathered from the members' own records, and the series may have further members that aren't given here. A pair of members is compared in the methods that have both. The methods disagree on it if two put it in opposite orders, each by more than any stated margin, and it's otherwise too close to tell if one is within that margin. Signs are counted likewise. A percentage is null where the mean size is within the margin. Agreement between methods doesn't show that they're right.", "quantities": [{"quantity": "the level above the valence band, in eV", "methods_and_checks": ["DFT, in supercells of 120 to 224 sites, with the screened hybrid HSE06, r²SCAN with 1/ε∞ of exact exchange (DD-r²SCAN), the middle-range hybrid HISS and plain r²SCAN. Each has its own band edges and its own curves, along the line between the two charges' minima. A small v is a vacancy. HSE06's levels passed their lab check, missing 55 measured ones, mostly in Si, Ge and GaN, by 0.13 eV on average (10% of the gap), while HISS's and r²SCAN's failed it. HSE06's differences within a host missed by 0.14 eV, nearly their own mean size, its only three in oxides were about 0.4 eV too shallow, and no gate oxide or silicon nitride was checked."], "members": [{"member": "(+2/+1)", "note": "Its own record has further notes. In Al_Si–Mg_Si(+2), Mg has left its site. In Al_Si–Mg_Si(+2), Al has left its site. In Al_Si–Mg_Si(+1), Mg has left its site. In Al_Si–Mg_Si(+1), Al has left its site. It's outside the gap in r²SCAN. The search for starts, in HSE06 or r²SCAN, met a state well under its own lowest Al_Si–Mg_Si(+2), at this charge or another, in which the host had rearranged further or another defect had formed. That state wasn't taken as a start. The search for starts, in HSE06 or r²SCAN, met a state well under its own lowest Al_Si–Mg_Si(+1), at this charge or another, in which the host had rearranged further or another defect had formed. That state wasn't taken as a start.", "HSE06": 0.23, "DD-r²SCAN": 2.01, "HISS": 0.87, "r²SCAN": -0.55}, {"member": "(+1/0)", "note": "Its own record has further notes. In Al_Si–Mg_Si(+1), Mg has left its site. In Al_Si–Mg_Si(0), Mg has left its site. The search for starts, in HSE06 or r²SCAN, met a state well under its own lowest Al_Si–Mg_Si(+1), at this charge or another, in which the host had rearranged further or another defect had formed. That state wasn't taken as a start.", "HSE06": 1.18, "DD-r²SCAN": 2.97, "HISS": 1.82, "r²SCAN": 0.52}, {"member": "(0/-1)", "note": "Its own record has further notes. In Al_Si–Mg_Si(0), Mg has left its site. In Al_Si–Mg_Si(-1), Mg has left its site.", "HSE06": 2.41, "DD-r²SCAN": 4.06, "HISS": 3.01, "r²SCAN": 1.57}, {"member": "(-1/-2)", "note": "Its own record has further notes.", "HSE06": 3.38, "DD-r²SCAN": 4.74, "HISS": 3.98, "r²SCAN": 2.34}], "agreement": {"margin": 0.03, "all methods": {"on_each_member's_sign": {"agree": 3}, "on_each_pair's_order": {"agree": 6, "disagree": 0}}, "DD-r²SCAN against HSE06": {"on_each_member's_sign": {"agree": 4, "disagree": 0}, "on_each_pair's_order": {"agree": 6, "disagree": 0}, "mean_difference": 1.65, "mean_absolute_difference_as_percent_of_the_mean_size": 91.4, "mean_absolute_difference_in_changes_between_members_as_percent_of_their_mean_size": 13.3}, "HISS against HSE06": {"on_each_member's_sign": {"agree": 4, "disagree": 0}, "on_each_pair's_order": {"agree": 6, "disagree": 0}, "mean_absolute_difference_as_percent_of_the_mean_size": 34.4, "mean_absolute_difference_in_changes_between_members_as_percent_of_their_mean_size": 1.5}, "r²SCAN against HSE06": {"on_each_member's_sign": {"agree": 3}, "on_each_pair's_order": {"agree": 6, "disagree": 0}, "mean_difference": -0.83, "mean_absolute_difference_as_percent_of_the_mean_size": 46.1, "mean_absolute_difference_in_changes_between_members_as_percent_of_their_mean_size": 11.2}}}, {"quantity": "the mean of the two charges' relaxation energies, in eV", "methods_and_checks": ["DFT, in supercells of 120 to 224 sites, with the screened hybrid HSE06, r²SCAN with 1/ε∞ of exact exchange (DD-r²SCAN), the middle-range hybrid HISS and plain r²SCAN. Each has its own band edges and its own curves, along the line between the two charges' minima. A small v is a vacancy. These missed their lab check: 20 in HSE06, mostly in GaN, were too large by 0.17 eV on average (53% of their mean), as an offset and not a factor, though changes within a host were good to 28%."], "members": [{"member": "(+2/+1)", "note": "Its own record has further notes. In Al_Si–Mg_Si(+2), Mg has left its site. In Al_Si–Mg_Si(+2), Al has left its site. In Al_Si–Mg_Si(+1), Mg has left its site. In Al_Si–Mg_Si(+1), Al has left its site. HSE06's and r²SCAN's rest on an extended curve.", "HSE06": 1.45, "DD-r²SCAN": 1.71, "HISS": 1.66}, {"member": "(+1/0)", "note": "Its own record has further notes. In Al_Si–Mg_Si(+1), Mg has left its site. In Al_Si–Mg_Si(0), Mg has left its site. r²SCAN's rests on an extended curve.", "HSE06": 1.34, "DD-r²SCAN": 1.71, "HISS": 1.66, "r²SCAN": 1.06}, {"member": "(0/-1)", "note": "Its own record has further notes. In Al_Si–Mg_Si(0), Mg has left its site. In Al_Si–Mg_Si(-1), Mg has left its site.", "HSE06": 1.84, "DD-r²SCAN": 2.21, "HISS": 2.14, "r²SCAN": 1.35}, {"member": "(-1/-2)", "note": "Its own record has further notes.", "HSE06": 4.07, "DD-r²SCAN": 5.01, "HISS": 4.84, "r²SCAN": 3.29}]}, {"quantity": "the classical barrier to capturing an electron, in eV, where the level is in the gap and the curves give one under 2.5", "methods_and_checks": ["DFT, in supercells of 120 to 224 sites, with the screened hybrid HSE06, r²SCAN with 1/ε∞ of exact exchange (DD-r²SCAN), the middle-range hybrid HISS and plain r²SCAN. Each has its own band edges and its own curves, along the line between the two charges' minima. A small v is a vacancy. These missed their lab check: half of 16 in HSE06 were 0.12 to 2.3 eV where the measured activation energy is under 0.09, so a high one doesn't show that the real capture is slow."], "members": [{"member": "(+2/+1)", "note": "Its own record has further notes. In Al_Si–Mg_Si(+2), Mg has left its site. In Al_Si–Mg_Si(+2), Al has left its site. In Al_Si–Mg_Si(+1), Mg has left its site. In Al_Si–Mg_Si(+1), Al has left its site. HSE06's is over 2.5."}, {"member": "(+1/0)", "note": "Its own record has further notes. In Al_Si–Mg_Si(+1), Mg has left its site. In Al_Si–Mg_Si(0), Mg has left its site. HSE06's is over 2.5."}, {"member": "(0/-1)", "note": "Its own record has further notes. In Al_Si–Mg_Si(0), Mg has left its site. In Al_Si–Mg_Si(-1), Mg has left its site."}, {"member": "(-1/-2)", "note": "Its own record has further notes.", "HSE06": 0.05, "DD-r²SCAN": 0.0, "HISS": 0.05, "r²SCAN": 0.02}]}, {"quantity": "the classical barrier to capturing a hole, in eV, where the level is in the gap and the curves give one under 2.5", "methods_and_checks": ["DFT, in supercells of 120 to 224 sites, with the screened hybrid HSE06, r²SCAN with 1/ε∞ of exact exchange (DD-r²SCAN), the middle-range hybrid HISS and plain r²SCAN. Each has its own band edges and its own curves, along the line between the two charges' minima. A small v is a vacancy. These missed their lab check: half of 16 in HSE06 were 0.12 to 2.3 eV where the measured activation energy is under 0.09, so a high one doesn't show that the real capture is slow."], "members": [{"member": "(+2/+1)", "note": "Its own record has further notes. In Al_Si–Mg_Si(+2), Mg has left its site. In Al_Si–Mg_Si(+2), Al has left its site. In Al_Si–Mg_Si(+1), Mg has left its site. In Al_Si–Mg_Si(+1), Al has left its site.", "DD-r²SCAN": 0.02, "HISS": 0.09}, {"member": "(+1/0)", "note": "Its own record has further notes. In Al_Si–Mg_Si(+1), Mg has left its site. In Al_Si–Mg_Si(0), Mg has left its site. DD-r²SCAN's, HISS's and r²SCAN's rest on an extended curve.", "HSE06": 0.0, "HISS": 0.01, "r²SCAN": 0.05}, {"member": "(0/-1)", "note": "Its own record has further notes. In Al_Si–Mg_Si(0), Mg has left its site. In Al_Si–Mg_Si(-1), Mg has left its site. HSE06's is not found, as the level stops moving. DD-r²SCAN's and HISS's rest on an extended curve. In HSE06 the carrier moves to other atoms on the way to the valence band, and the curves follow it."}, {"member": "(-1/-2)", "note": "Its own record has further notes. HSE06's is not found, as the level stops moving.", "HISS": 0.04}]}]}